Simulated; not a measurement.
{"material": "ZrO2 with Mg on 6.25% of the cation sites and Mo on 6.25% of the cation sites, stress-free", "wanted": "its permittivity, stiffness and piezoelectric constants", "series": ["Fluorite oxides with 2 Mg on cation sites and 2 Mo on cation sites, in a cell of 32 formula units, stress-free: the host changes", "ZrO2 with n Mg on cation sites and n Mo on cation sites, in a cell of 32 formula units, stress-free: the number n changes", "ZrO2 with 2 X on cation sites and 2 Mo on cation sites, in a cell of 32 formula units, stress-free: the element X changes"], "method": "Plane-wave PAW DFT in our DFT code, at 0 K, in a neutral periodic cell of 32 formula units, Zr28Mg2Mo2O64, with a smooth cutoff centred at 570 eV (510 in HSE06). Structures were searched with the learned potential PET-MAD, and relaxed on the forces of r²SCAN+rVV10. The cations are in one fixed quasi-random arrangement. The search for the tetragonal phase leans against forms in which Hf and Zr lose their eighth bond, so such a form can lie lower. The cell's edges are relaxed and its angles held, but for the monoclinic one. Values in r²SCAN, PBEsol, LDA and HSE06 are each relaxed again in that functional, on its own lattice. Gaps are between the last filled and the first empty level on four k-points that include Γ, after a search for lower electronic states. Optical permittivities and Born charges are by perturbation theory, on k-points that our DFT code refines. The ions' harmonic response, the stiffness and the Berry phases are by finite differences on the k-point (¼, ¼, ¼), and in HSE06 on those four points.", "definitions": "Permittivities are relative and at fixed strain, stiffnesses are at fixed field, and piezoelectric constants are the proper ones. All are those of one domain, with no part from moving walls, hopping defects or a change of phase. Axes 1, 2 and 3 are x, y and z, which lie along or near each cell's a, b and c. In the polar phase a is the long axis, and c points along the polarisation as counted from the fluorite structure. The tetragonal phase has a cell like the fluorite's, and its fourfold axis is that of its largest shift, which is usually a. d33f is along c, with the plane across it clamped. A mean is a third of the trace. The effective polar frequency is that at which one vibration with all the Born charges' strength would give the ions' part of the permittivity. The shifts are means along axis 3, for a field or a strain along it, and linearity is tested only there. Coordinations are Hoppe's effective ones.", "known_errors": ["Mean errors of r²SCAN+rVV10 against measurements at room temperature, with marks that were set beforehand: monoclinic and polar fluorites' static permittivity, 17% on 4 values (mark 25%); bulk yttria-stabilised zirconia's static permittivity, 21% on 4 values (mark 20%) and 44% on 1 change with doping, which misses; doped tetragonal and cubic films' static permittivity, 41% on 6 values (mark 25%), which misses; yttria-stabilised zirconia's optical permittivity, 9% on 1 value (mark 10%).", "For HfO2 and its alloys alone, the sizes were off by these amounts: static permittivity −31 to +145% (8 values).", "For ZrO2 and its alloys alone, the sizes were off by these amounts: static permittivity −11 to +27% (6 values); optical permittivity +9% (1 value).", "Laboratories differ by up to about half on these permittivities. Stiffnesses, piezoelectric constants, strained films and uncompensated vacancies weren't checked against measurements.", "Against denser k-meshes, in one or two doped cells, the semilocal permittivities, stiffnesses and e33 moved by 0.2% at most, and the shears' e by under 2%, but the one k-point splits tetragonal HfO2's two equal principal values by up to 6%.", "In 16 polar cells VASP, along our DFT code's patterns of shifts, differed on average by 2.9% in the ions' part of ε33, 3.7% in e33 and 0.6% in C33.", "In 3 doped hafnias, the standard deviation between two or three quasi-random arrangements was 0 to 2% in the monoclinic phase's mean static permittivity, 1 to 5% in the polar one's, 18 to 39% in the tetragonal one's and 7 to 43% in e33.", "In 5 doped zirconias, the standard deviation between two or three quasi-random arrangements was 0 to 1% in the monoclinic phase's mean static permittivity, 1 to 10% in the polar one's, 2 to 7% in the tetragonal one's and 3 to 32% in e33."], "doubts": ["Some of these results are doubtful; see the notes after them."], "phases": {"polar orthorhombic (Pca2₁)": {"mean_static_permittivity": {"r²SCAN+rVV10": 27.1, "r²SCAN": 28.9, "PBEsol": 28.5, "LDA": 26.2, "HSE06": 28.0}, "static_permittivity_11_22_33": {"r²SCAN+rVV10": [22.0, 28.5, 30.8], "r²SCAN": [22.2, 30.7, 33.8], "PBEsol": [23.4, 30.6, 31.3], "LDA": [22.2, 28.0, 28.4], "HSE06": [21.2, 29.5, 33.3]}, "mean_optical_permittivity": {"r²SCAN+rVV10": 5.19, "r²SCAN": 5.15, "PBEsol": 5.68, "LDA": 5.69, "HSE06": 4.71}, "e33_C_per_m2": {"r²SCAN+rVV10": -1.95, "r²SCAN": -2.15, "PBEsol": -1.79, "LDA": -1.9, "HSE06": -1.99}, "e31_C_per_m2": {"r²SCAN+rVV10": -2.63, "r²SCAN": -3.54, "PBEsol": -2.38, "LDA": -1.71, "HSE06": -3.15}, "e32_C_per_m2": {"r²SCAN+rVV10": -2.2, "r²SCAN": -2.54, "PBEsol": -2.01, "LDA": -1.8, "HSE06": -2.32}, "e15_C_per_m2": {"r²SCAN+rVV10": -0.36, "r²SCAN": -0.47, "PBEsol": -0.34, "LDA": -0.24, "HSE06": -0.46}, "e24_C_per_m2": {"r²SCAN+rVV10": 0.79, "r²SCAN": 0.72, "PBEsol": 0.84, "LDA": 0.84, "HSE06": 0.54}, "d33_pm_per_V": {"r²SCAN+rVV10": -3.0, "r²SCAN": -3.2, "PBEsol": -2.8, "LDA": -3.6, "HSE06": -3.1}, "d31_pm_per_V": {"r²SCAN+rVV10": -6.6, "r²SCAN": -12.7, "PBEsol": -5.9, "LDA": -2.6, "HSE06": -12.2}, "d32_pm_per_V": {"r²SCAN+rVV10": -3.1, "r²SCAN": -3.4, "PBEsol": -2.9, "LDA": -2.7, "HSE06": -2.9}, "d15_pm_per_V": {"r²SCAN+rVV10": -4.8, "r²SCAN": -7.7, "PBEsol": -4.8, "LDA": -2.9, "HSE06": -9.0}, "d24_pm_per_V": {"r²SCAN+rVV10": 9.9, "r²SCAN": 9.2, "PBEsol": 11.3, "LDA": 10.6, "HSE06": 7.0}, "d33f_pm_per_V": {"r²SCAN+rVV10": -5.54, "r²SCAN": -6.3, "PBEsol": -5.23, "LDA": -5.34, "HSE06": -5.6}, "C11_C22_C33_GPa": {"r²SCAN+rVV10": [310, 357, 354], "r²SCAN": [253, 346, 350], "PBEsol": [307, 347, 343], "LDA": [360, 369, 356], "HSE06": [231, 351, 356]}, "C23_C13_C12_GPa": {"r²SCAN+rVV10": [113, 84, 115], "r²SCAN": [105, 60, 88], "PBEsol": [114, 88, 118], "LDA": [124, 111, 146], "HSE06": [107, 50, 82]}, "C44_C55_C66_GPa": {"r²SCAN+rVV10": [80, 75, 109], "r²SCAN": [77, 63, 101], "PBEsol": [74, 71, 104], "LDA": [79, 82, 115], "HSE06": [76, 52, 90]}, "Hill_bulk_and_shear_moduli_GPa": {"r²SCAN+rVV10": [182, 98], "r²SCAN": [157, 91], "PBEsol": [181, 93], "LDA": [205, 100], "HSE06": [151, 85]}, "gap_eV": {"r²SCAN+rVV10": 2.25, "r²SCAN": 2.28, "PBEsol": 1.96, "LDA": 1.95, "HSE06": 3.49}, "lattice_constants_A": {"r²SCAN+rVV10": [5.264, 5.035, 5.069], "r²SCAN": [5.286, 5.048, 5.084], "PBEsol": [5.249, 5.027, 5.059], "LDA": [5.2, 4.991, 5.017], "HSE06": [5.297, 5.036, 5.077]}, "what_explains_them_in_r²SCAN+rVV10": {"volume_per_cation_site_A3": 33.59, "density_g_per_cm3": 5.9, "by_element": {"Mg": {"coordination": 6.1, "bond_A": 2.14, "bader_charge_e": 1.77, "mean_born_charge_e": 2.38, "shift_against_O_pm_per_MV_per_cm": 0.89, "shift_against_O_pm_per_percent_of_strain": -1.31}, "Zr": {"coordination": 6.6, "bond_A": 2.138, "bader_charge_e": 2.69, "mean_born_charge_e": 5.4, "shift_against_O_pm_per_MV_per_cm": 1.06, "shift_against_O_pm_per_percent_of_strain": -1.34}, "Mo": {"coordination": 6.0, "bond_A": 1.953, "bader_charge_e": 2.85, "mean_born_charge_e": 6.35, "shift_against_O_pm_per_MV_per_cm": 0.98, "shift_against_O_pm_per_percent_of_strain": -1.17}, "O": {"coordination": 3.3, "bond_A": 2.117, "bader_charge_e": -1.32, "mean_born_charge_e": -2.63}}, "largest_shear_stress_that_the_held_shape_leaves_GPa": 0.6, "anions'_mean_polar_shift_A": 0.272, "effective_polar_frequency_per_cm": 294, "ions'_part_of_the_permittivity_33": {"linear": 25.7, "between fields of ±1 MV/cm": 25.7}, "with_the_ions_clamped": {"e33_C_per_m2": 0.63, "C33_GPa": 424}, "ions'_part_of_e33_C_per_m2": {"linear": -2.59, "between strains of ±0.5%": -2.59}}}, "tetragonal (P4₂/nmc)": {"mean_static_permittivity": {"r²SCAN+rVV10": 40.2, "r²SCAN": 42.4, "PBEsol": 42.1, "LDA": 39.5, "HSE06": 38.8}, "static_permittivity's_principal_values": {"r²SCAN+rVV10": [21.1, 44.8, 54.5], "r²SCAN": [21.8, 46.1, 59.3], "PBEsol": [23.5, 43.7, 59.2], "LDA": [23.1, 41.6, 53.6], "HSE06": [22.0, 39.8, 54.7]}, "mean_optical_permittivity": {"r²SCAN+rVV10": 5.1, "r²SCAN": 5.05, "PBEsol": 5.58, "LDA": 5.61, "HSE06": 4.68}, "gap_eV": {"r²SCAN+rVV10": 2.54, "r²SCAN": 2.63, "PBEsol": 2.26, "LDA": 2.2, "HSE06": 3.88}, "lattice_constants_A": {"r²SCAN+rVV10": [5.204, 5.095, 5.074], "r²SCAN": [5.229, 5.108, 5.089], "PBEsol": [5.181, 5.089, 5.066], "LDA": [5.123, 5.048, 5.025], "HSE06": [5.206, 5.097, 5.076]}, "share_of_Hf_and_Zr_with_eight_bonds_of_those_that_vacancies_allow": {"r²SCAN+rVV10": 0.75, "r²SCAN": 0.68, "PBEsol": 0.64, "LDA": 0.75, "HSE06": 0.61}, "no_value": {"r²SCAN+rVV10": "It's unstable against some strain, so nothing that rests on its stiffness is given."}, "what_explains_them_in_r²SCAN+rVV10": {"volume_per_cation_site_A3": 33.64, "density_g_per_cm3": 5.891, "by_element": {"Mg": {"coordination": 5.4, "bond_A": 2.12, "bader_charge_e": 1.78, "mean_born_charge_e": 2.34, "shift_against_O_pm_per_MV_per_cm": 2.95}, "Zr": {"coordination": 6.6, "bond_A": 2.147, "bader_charge_e": 2.69, "mean_born_charge_e": 5.44, "shift_against_O_pm_per_MV_per_cm": 1.97}, "Mo": {"coordination": 4.1, "bond_A": 1.813, "bader_charge_e": 2.82, "mean_born_charge_e": 5.93, "shift_against_O_pm_per_MV_per_cm": 0.86}, "O": {"coordination": 3.1, "bond_A": 2.104, "bader_charge_e": -1.32, "mean_born_charge_e": -2.64}}, "largest_shear_stress_that_the_held_shape_leaves_GPa": 0.5, "anions'_mean_tetragonal_shift_along_a_b_c_A": [0.28, 0.06, 0.01], "effective_polar_frequency_per_cm": 231, "ions'_part_of_the_permittivity_33": {"linear": 47.4, "between fields of ±1 MV/cm": 47.1}}}, "monoclinic (P2₁/c)": {"mean_static_permittivity": {"r²SCAN+rVV10": 21.5, "r²SCAN": 22.0, "PBEsol": 22.5, "LDA": 21.1, "HSE06": 21.4}, "static_permittivity's_principal_values": {"r²SCAN+rVV10": [17.0, 22.9, 24.5], "r²SCAN": [17.4, 23.5, 25.1], "PBEsol": [17.9, 23.8, 25.7], "LDA": [16.9, 22.1, 24.1], "HSE06": [16.9, 22.8, 24.5]}, "mean_optical_permittivity": {"r²SCAN+rVV10": 5.06, "r²SCAN": 5.0, "PBEsol": 5.51, "LDA": 5.52, "HSE06": 4.6}, "Hill_bulk_and_shear_moduli_GPa": {"r²SCAN+rVV10": [156, 85]}, "gap_eV": {"r²SCAN+rVV10": 2.19, "r²SCAN": 2.18, "PBEsol": 1.89, "LDA": 1.9, "HSE06": 3.35}, "lattice_constants_A": {"r²SCAN+rVV10": [5.273, 5.106, 5.205], "r²SCAN": [5.32, 5.132, 5.195], "PBEsol": [5.278, 5.107, 5.187], "LDA": [5.218, 5.063, 5.157], "HSE06": [5.317, 5.128, 5.168]}, "what_explains_them_in_r²SCAN+rVV10": {"angles_deg": [90.0, 90.0, 99.0], "volume_per_cation_site_A3": 34.6, "density_g_per_cm3": 5.727, "by_element": {"Mg": {"coordination": 5.6, "bond_A": 2.113, "bader_charge_e": 1.77, "mean_born_charge_e": 2.4, "shift_against_O_pm_per_MV_per_cm": 0.79}, "Zr": {"coordination": 6.6, "bond_A": 2.136, "bader_charge_e": 2.68, "mean_born_charge_e": 5.33, "shift_against_O_pm_per_MV_per_cm": 0.61}, "Mo": {"coordination": 6.1, "bond_A": 1.96, "bader_charge_e": 2.86, "mean_born_charge_e": 6.58, "shift_against_O_pm_per_MV_per_cm": 0.74}, "O": {"coordination": 3.3, "bond_A": 2.119, "bader_charge_e": -1.32, "mean_born_charge_e": -2.61}}, "largest_shear_stress_that_the_held_shape_leaves_GPa": 0.3, "effective_polar_frequency_per_cm": 336, "ions'_part_of_the_permittivity_33": {"linear": 17.8, "between fields of ±1 MV/cm": 17.8}}}}, "changes": {"from": "ZrO2, stress-free", "the polar phase's mean static permittivity": {"r²SCAN+rVV10": 2.1, "r²SCAN": 3.1, "PBEsol": 2.1, "LDA": 1.7, "HSE06": 3.2, "methods_agree_on_the_sign": "yes"}, "the polar phase's e33, in C/m²": {"r²SCAN+rVV10": -0.29, "r²SCAN": -0.67, "PBEsol": -0.23, "LDA": -0.12, "HSE06": -0.58, "methods_agree_on_the_sign": "yes"}, "the polar phase's d33 with its plane clamped, in pm/V": {"r²SCAN+rVV10": -1.11, "r²SCAN": -2.4, "PBEsol": -0.94, "LDA": -0.58, "HSE06": -2.04, "methods_agree_on_the_sign": "yes"}, "the tetragonal phase's mean static permittivity": {"r²SCAN+rVV10": -8.5, "r²SCAN": -14.4, "PBEsol": -9.4, "LDA": -0.7, "HSE06": -13.5, "methods_agree_on_the_sign": "yes"}, "the monoclinic phase's mean static permittivity": {"r²SCAN+rVV10": 1.7, "r²SCAN": 1.9, "PBEsol": 1.9, "LDA": 1.6, "HSE06": 2.2, "methods_agree_on_the_sign": "yes"}}, "r²SCAN+rVV10_structure_of_the_polar_phase": {"cell_A": [[10.527, 0.0, 0.0], [0.0, 10.07, 0.0], [0.0, 0.0, 10.138]], "fractional_positions": {"Mg": "0.9826 0.9943 0.9928; 0.4717 0.5037 0.4920", "Zr": "0.9824 0.9892 0.5028; 0.0168 0.7612 0.7534; 0.0127 0.7634 0.2496; 0.9881 0.4913 0.9981; 0.9891 0.4916 0.4998; 0.0162 0.2516 0.7462; 0.0192 0.2533 0.2441; 0.7672 0.9882 0.7568; 0.7687 0.9925 0.2479; 0.7394 0.7631 0.0079; 0.7303 0.7563 0.5024; 0.7680 0.4959 0.2485; 0.7319 0.2518 0.0072; 0.7395 0.2570 0.4985; 0.4878 0.9916 0.9962; 0.4874 0.9934 0.5064; 0.5100 0.7521 0.7400; 0.5140 0.7603 0.2513; 0.4859 0.4922 0.0036; 0.5133 0.2612 0.7502; 0.2629 0.9881 0.7531; 0.2591 0.9902 0.2418; 0.2335 0.7583 0.9986; 0.2347 0.7577 0.4983; 0.2692 0.4888 0.7486; 0.2666 0.4945 0.2518; 0.2290 0.2509 0.9990; 0.2392 0.2600 0.5013", "Mo": "0.7683 0.4873 0.7508; 0.5153 0.2687 0.2608", "O": "0.8647 0.8455 0.8728; 0.8812 0.8536 0.6258; 0.8648 0.8584 0.3770; 0.8780 0.8530 0.1285; 0.9302 0.5784 0.8086; 0.8124 0.5835 0.5849; 0.9313 0.5943 0.3249; 0.8170 0.5874 0.0683; 0.8519 0.3611 0.8659; 0.8894 0.3569 0.6239; 0.8622 0.3616 0.3734; 0.8874 0.3560 0.1197; 0.9287 0.0917 0.8164; 0.8145 0.0909 0.5736; 0.9270 0.0975 0.3293; 0.8169 0.0919 0.0750; 0.6164 0.8755 0.8730; 0.6327 0.8972 0.6253; 0.6155 0.8998 0.3749; 0.6329 0.8987 0.1235; 0.6919 0.6335 0.8127; 0.5680 0.6611 0.5684; 0.6837 0.6608 0.3206; 0.5713 0.6582 0.0712; 0.6183 0.3967 0.8760; 0.6573 0.3905 0.6390; 0.6026 0.3882 0.3772; 0.6320 0.3900 0.1338; 0.6738 0.1486 0.8367; 0.5692 0.1645 0.5706; 0.6778 0.1716 0.3113; 0.5606 0.1646 0.0856; 0.3656 0.8546 0.8734; 0.3836 0.8581 0.6242; 0.3658 0.8706 0.3730; 0.3877 0.8554 0.1218; 0.4360 0.5901 0.8256; 0.3149 0.5981 0.5783; 0.4277 0.5977 0.3155; 0.3163 0.5844 0.0684; 0.3673 0.3548 0.8805; 0.3872 0.3571 0.6258; 0.3704 0.3524 0.3697; 0.3962 0.3487 0.1351; 0.4342 0.0890 0.8168; 0.3191 0.0903 0.5672; 0.4434 0.1151 0.3143; 0.3195 0.0854 0.0645; 0.1174 0.8932 0.8762; 0.1329 0.8925 0.6255; 0.1123 0.8975 0.3745; 0.1389 0.8840 0.1288; 0.1777 0.6528 0.8235; 0.0630 0.6622 0.5686; 0.1809 0.6600 0.3219; 0.0640 0.6567 0.0702; 0.1107 0.3869 0.8736; 0.1373 0.3950 0.6232; 0.1172 0.3932 0.3734; 0.1389 0.3935 0.1226; 0.1854 0.1597 0.8168; 0.0693 0.1590 0.5685; 0.1885 0.1592 0.3198; 0.0720 0.1533 0.0758"}}, "notes_on_the_results": {"doubts": ["In every method the tetragonal cell has distorted with the cell's own period, and only 61 to 75% of the Hf and Zr that could have eight bonds keep them. That can halve its permittivity.", "In r²SCAN+rVV10 the tetragonal cell would deform if it were wholly free, so its permittivity is only that of a held cell. The other methods weren't tested for that."]}, "run_times": ["one phase's search with PET-MAD, and its r²SCAN+rVV10 relaxations in our DFT code, 6 runs (96 atoms): 136 to 604 s each on 8 vCPUs (AMD EPYC, Intel Xeon).", "r²SCAN+rVV10 relaxations and responses to fields and strains, for 3 phases, in our DFT code (96 atoms): 4,579 s on 16 vCPUs (Intel Xeon).", "the phases relaxed again in r²SCAN, in our DFT code, with steps from PET-MAD (96 atoms): 209 s on 8 vCPUs (AMD EPYC).", "r²SCAN relaxations and responses to fields and strains, for 3 phases, in our DFT code (96 atoms): 1,566 s on 16 vCPUs (AMD EPYC).", "the phases relaxed again in PBEsol, in our DFT code, with steps from PET-MAD (96 atoms): 97 s on 8 vCPUs (AMD EPYC).", "PBEsol relaxations and responses to fields and strains, for 3 phases, in our DFT code (96 atoms): 2,541 s on 16 vCPUs (Intel Xeon).", "the phases relaxed again in LDA, in our DFT code, with steps from PET-MAD (96 atoms): 135 s on 8 vCPUs (Intel Xeon).", "LDA relaxations and responses to fields and strains, for 3 phases, in our DFT code (96 atoms): 841 s on 16 vCPUs (AMD EPYC).", "HSE06 relaxations and responses to fields and strains, for 3 phases, in our DFT code (96 atoms): 366 s on one H100."]}